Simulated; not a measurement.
{"formula": "Cu2Al2SeS3", "space_group": "C2", "property": "point defect", "of": {"defect": "Cr on Cu's site"}, "method": {"name": "r²SCAN supercell at one k-point, searched from several starting structures in PBEsol, corrected for its size, and set against HSE06's band edges", "program": "VASP 6.6.1, with our DFT code for the band edges and the permittivity, and pydefect 0.10.1 for the correction", "known_error": "Twenty-nine levels of Ti to Cu, nearly all in tetrahedral semiconductors, were 0.2 eV from measured ones on average, but both in gaps of over 3.5 eV were 0.8 too high; formation energies were 0.5 eV off for Schottky and Frenkel pairs, nearly all in halides, and a like calculation of neutral oxygen vacancies was 0.8 eV off."}, "notes": ["Charges from +3 to −3 were calculated, in a supercell of 48 atoms whose images lie 10.0 Å apart. There, at one mean-value k-point, away from Γ, VASP relaxed 39 defect structures with PBEsol, and then, with r²SCAN, the best at each charge that the defect held. A relaxation stops, often at its first step in the second functional, once it is predicted to gain under 4 meV more in the first or 8 meV in the second, and that gain is counted. One that runs out of steps may have up to 50 meV left. The size correction (after Kumagai and Oba) uses a static permittivity of 8.1 to 8.4 by axis.", "Where Cr has a partly filled d or f shell, its levels are less sure, since r²SCAN misplaces such a shell.", "The remaining notes are on the crystal's structure and ground state.", "r²SCAN puts Cu's and Ag's filled d levels too high, so such a compound's gap is typically 0.6 to 1.1 eV too narrow, and can close."], "caution": "Some of these results are doubtful; see the notes after them.", "structure": {"cell": {"a": 11.871, "b": 5.365, "c": 5.369, "beta": 116.57}, "sites": [["Cu", "4c", 0.1321, 0, 0.8676], ["Al", "4c", 0.1274, 0.5205, 0.3839], ["Se", "2a", 0, 0.2625, 0], ["S", "2b", 0, 0.7578, 0.5], ["S", "4c", 0.2501, 0.2652, 0.7413]], "relaxed_in": "r²SCAN", "starting_structure": "a calculated one from the Open Quantum Materials Database"}, "values": {"host_band_gap_eV": 2.85, "stable_charges": [1, 0, -1], "transition_levels": [{"charges": "+1/0", "above_valence_band_eV": 1.08, "below_conduction_band_eV": 1.77}, {"charges": "0/-1", "above_valence_band_eV": 2.76, "below_conduction_band_eV": 0.09}], "formation_energy_with_fermi_level_at_valence_band_top_eV": {"+2": 0.69, "+1": 0.04, "0": 1.12, "-1": 3.88, "-2": 7.39}, "formation_energy_with_fermi_level_in_mid_gap_eV": 1.12, "growth_for_these_energies": {"favours_the_defect": "most", "chemical_potentials_from_elements_at_0_K_eV": {"Cr": -0.76, "Cu": 0.0}, "in_equilibrium_with": ["the phases into which the crystal would decompose, in its place", "elemental Cu", "solid CuAlS₂ from the Materials Project", "solid AlCrSe₃ (structure by analogy)", "solid CuAl₅Se₈ (structure by analogy)"]}, "unpaired_electrons": {"+1": 4, "0": 5, "-1": 4}, "capture_of_a_carrier": {"charge_before": 1, "captures": "electron", "zero_phonon_line_eV": 1.77, "relaxation_energy_eV": 0.22, "mean_phonon_energy_meV": 34, "huang_rhys_factor": 6.4, "classical_barrier_to_nonradiative_capture_eV": 2.77, "emission_peak_if_radiative_eV": 1.55, "emission_width_at_300_K_eV": 0.27}}, "ground_state": {"method": "r²SCAN", "program": "our DFT code", "energy_above_hull_meV_per_atom": 5, "magnetic_order": "none"}, "notes_on_the_results": {"notes": ["Aligned by the mean electrostatic potential, HSE06's valence-band top lies 0.79 eV below r²SCAN's, and its conduction-band bottom 0.03 eV above r²SCAN's, whose gap is 2.03 eV with the supercell's settings. Unless it is said below, a deep level stays put while those edges move, so its depth changes by that edge's shift.", "At a charge of +1, with four unpaired electrons and 94% of the atoms' spin on one Cr, it has 3 S at 2.36 to 2.44 Å and 1 Se at 2.54 Å, where Cu had 3 S at 2.30 Å and 1 Se at 2.44 Å. At a charge of 0, with five unpaired electrons and 94% of the atoms' spin on one Cr, it has 3 S at 2.41 Å and 1 Se at 2.59 Å, where Cu had 3 S at 2.30 Å and 1 Se at 2.44 Å. At a charge of −1, with four unpaired electrons and 93% of the atoms' spin on one Cr, it has 3 S at 2.37 to 2.50 Å, 1 Se at 2.76 Å and 1 Al at 2.80 Å, where Cu had 3 S at 2.30 Å and 1 Se at 2.44 Å, and lies 0.5 Å off the site.", "These energies put the crystal 5 meV per atom above its competing phases of other formulas, which is within the functional's error, so it is taken as level with them, which narrows the chemical potentials' range or fixes them.", "At a charge of +1 the defect can capture an electron from the conduction-band bottom, which frees 1.77 eV. The atoms then move, by 2.6 amu^½ Å in mass-weighted distance, and give 0.22 eV to phonons, so the emission peaks at 1.55 eV. Of that relaxation, 0.07 eV is the correction for the cell's size, mostly for the ions' polarisation beyond it. The motion and its forces are only those within the cell. By the forces that set off that motion, the phonons' mean energy is 34 meV, and so the Huang–Rhys factor is 6.4. That makes the band 0.20 eV wide at half its height in the cold, and 0.27 eV at 300 K. The two states' parabolas cross 2.8 eV up, which is the classical barrier to capture without light. Any error in HSE06's gap passes into these energies. Stiff modes rule the phonons' mean energy, so the Huang–Rhys factor is a lower bound. This isn't the light of a transition within Cr's own d or f shells, which wasn't calculated. In our tests in GaN, this method's emission peaks were 0.15 to 0.9 eV too low.", "With the Fermi level at the valence-band top, the formation energy is 3.46 eV at a charge of +3 and 11.36 eV at −3. By these runs those charges are never stable, and in a larger cell the defect may not keep them.", "At a charge of +2, where it isn't stable, the last carriers may be the band's own, which only so small a cell holds near the defect. The level (0/−1) lies so near the conduction-band bottom that the charge −1 may not be stable. Only the nearest neighbours are listed, so longer bonds may be left out. HSE06 often makes so wide a gap too narrow, by a few tenths of an eV or, in the widest, by over 2 eV, so levels may lie further from one edge or both than is given, and one just inside the true gap may be missed. The edges' error also passes into the formation energies of charged states, and of those with a shallow or localised carrier."]}, "run_times": {"this_property": ["Our DFT code, r²SCAN single point (8 atoms, 60 k-points): 7 s on 4 vCPUs (AMD EPYC).", "Our DFT code, HSE06 single point with band energies (8 atoms, 60 k-points, bands at 2 k-points): 55 s on 16 vCPUs (AMD EPYC).", "Our DFT code, r²SCAN single point with band energies (8 atoms, 128 k-points, bands at 4 k-points): 12 s on 4 vCPUs (AMD EPYC).", "Our DFT code, r²SCAN DFPT Γ-point phonons, permittivity and Born charges with their ground state (8 atoms, 96 k-points, further k-points of its own for the field's response): 36 s on 16 vCPUs (AMD EPYC).", "pydefect, finite-size charge corrections, 41 runs: 2 to 3 s each on 4 vCPUs (AMD EPYC), summing to 87 s.", "Its runs, timed or not, include those on the perfect crystal, and any on an element, but not those behind its hull of competing phases."]}}